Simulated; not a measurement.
{"formula": "La4Rh2Ag5", "space_group": "P2/m", "property": "orbital make-up of the electronic states", "method": {"name": "r²SCAN, with Löwdin's projections of the states", "program": "our DFT code", "known_error": "In our tests on 61 crystals, our DFT code and VASP agreed within 0.05 eV on a centre and 1 point on a share nine times in ten, but another choice of orbitals often changes a share by 10 to 60% of itself, and typically moves a centre by 0.1 eV, or by 0.3 for an early metal's d and 0.7 for a metal's p."}, "notes": ["Our DFT code projects the states on free atoms' orbitals, made orthogonal by Löwdin's method, and our own script averages over energy, so counts and shares are approximate.", "A shell's centre is the mean energy of the middle 80% of its filled states, over all its element's atoms, and its marks are the means around their 10% and 90% points. Its count includes its share of the bonds, so a formally empty shell has one too.", "Energies are from the Fermi level, and states are counted down to −12 eV, or −17 for La 5d. A shell may have gaps between its marks, so its centre is a mean and needn't be a level. Weight in a distant band can pull a mark far out, and the centre too.", "Densities of states are of both spins, and are converged to about 5%, except beside narrow peaks and in dips. Those at the Fermi level are averaged over about 0.1 eV, so beside a steep edge they take in its tail.", "The rest of the states lies in shells that aren't named, such as most elements' outer s, or in no orbital, as between the atoms. Most metals' empty p shells aren't projected on, so their neighbours' counts and shares take in part of that weight.", "The d shell of La is wide enough to take in part of the neighbours' states, so its weight in the filled states and at the Fermi level can be too high.", "The f shell of La is empty in the free atom, so its count is mixed in from other states, and its weight in the filled states and at the Fermi level depends much on the projection."], "structure": {"cell": {"a": 7.531, "b": 3.908, "c": 9.196, "beta": 94.53}, "sites": [["La", "2m", 0.2713, 0, 0.5665], ["La", "2m", 0.3122, 0, 0.1453], ["Rh", "2n", 0.4277, 0.5, 0.3476], ["Ag", "1b", 0, 0.5, 0], ["Ag", "2n", 0.0427, 0.5, 0.3197], ["Ag", "2n", 0.3097, 0.5, 0.8549]], "relaxed_in": "r²SCAN", "starting_structure": "a calculated one from the Alexandria database"}, "values": {"filled_shells": {"La 5d": {"electrons_per_atom": 2.2, "centre_eV": -2.2, "lower_mark_eV": -4.8, "upper_mark_eV": -0.3}, "La 4f": {"electrons_per_atom": 0.2, "centre_eV": -2.15, "lower_mark_eV": -4.6, "upper_mark_eV": -0.4}, "Rh 4d": {"electrons_per_atom": 8.4, "centre_eV": -2.43, "lower_mark_eV": -3.5, "upper_mark_eV": -1.4}, "Ag 4d": {"electrons_per_atom": 9.8, "centre_eV": -4.98, "lower_mark_eV": -5.7, "upper_mark_eV": -4.2}}, "states_at_the_fermi_level_per_eV_per_atom": 0.47, "mean_states_per_eV_per_atom_in_ranges_from_the_fermi_level": {"−1.5 to 0 eV": 0.5, "−0.3 to 0 eV": 0.48, "0 to 0.3 eV": 0.54, "0 to 1.5 eV": 0.8}, "shares_at_the_fermi_level_percent": {"La 5d": 58, "Rh 4d": 8, "La 4f": 5, "Ag 4d": 3, "the rest": 26}, "states_at_the_fermi_level_per_eV_per_atom_of_its_element": {"La 5d": 0.76, "La 4f": 0.06, "Rh 4d": 0.2, "Ag 4d": 0.034}}, "ground_state": {"method": "r²SCAN", "program": "our DFT code", "energy_above_hull_meV_per_atom": 48, "magnetic_order": "none"}, "notes_on_the_results": {"notes": ["Within 1.5 eV of the Fermi level the density of states, per eV and atom and averaged over about 0.1 eV, is highest (1.03) at the upper end of that range. Within 1.5 eV of the Fermi level it is lowest (0.38) at −0.60 eV."]}, "run_times": {"this_property": ["Our DFT code, r²SCAN single point with density of states (11 atoms, 180 k-points, 1,071-point k-mesh for the density of states): 47 s on 16 vCPUs (AMD EPYC)."]}}